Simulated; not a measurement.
{"formula": "KCu7S4", "space_group": "P1", "property": "electric field gradients and quadrupole couplings", "method": {"name": "r²SCAN", "program": "dft", "known_error": "In our tests on 74 crystals, 83 quadrupole couplings of various elements lay typically 10% from the measured ones, and within 25% four times in five, though small ones can be far off."}, "notes": ["The gradients are for atoms at rest. Vzz is the tensor's principal value of largest size. A coupling is the size of eQVzz/h, for the isotope's tabulated quadrupole moment Q (Stone, IAEA, INDC(NDS)-0833, 2021). A site's number counts its element's sites in the structure's order.", "The remaining notes are on the crystal's structure and ground state.", "r²SCAN puts Cu's and Ag's filled d levels too high, so such a compound's gap is typically 0.6 to 1.1 eV too narrow, and can close."], "caution": "Some of these results are doubtful; see the notes after them.", "structure": {"cell": {"a": 3.857, "b": 7.337, "c": 7.327, "alpha": 85.09, "beta": 75.29, "gamma": 76.65}, "sites": [["K", "1a", 0, 0, 0], ["Cu", "1a", 0.3147, 0.4423, 0.0702], ["Cu", "1a", 0.2604, 0.928, 0.4939], ["Cu", "1a", 0.4451, 0.5897, 0.6234], ["Cu", "1a", 0.7191, 0.3784, 0.3155], ["Cu", "1a", 0.8452, 0.5816, 0.8636], ["Cu", "1a", 1.0092, 0.6569, 0.3751], ["Cu", "1a", 0.9993, 0.3208, 0.6039], ["S", "1a", 0.2808, 0.1945, 0.319], ["S", "1a", 0.4023, 0.321, 0.7891], ["S", "1a", 0.5675, 0.6652, 0.172], ["S", "1a", 0.7419, 0.8253, 0.6443]], "relaxed_in": "r²SCAN", "starting_structure": "a calculated one from the Materials Project"}, "values": {"sites": {"K": {"Vzz_1e21_V_per_m2": 0.96, "asymmetry": 0.46, "isotope": "39K", "quadrupole_coupling_size_MHz": 1.4, "highest_NQR_line_MHz": 0.724}, "Cu1": {"Vzz_1e21_V_per_m2": 4.54, "asymmetry": 0.78, "Vzz_axis": "at 79° to its shortest bond (to S)", "isotope": "63Cu", "quadrupole_coupling_size_MHz": 24.1, "highest_NQR_line_MHz": 13.2}, "Cu2": {"Vzz_1e21_V_per_m2": 7.21, "asymmetry": 0.34, "Vzz_axis": "at 82° to its shortest bond (to S)", "isotope": "63Cu", "quadrupole_coupling_size_MHz": 38.4, "highest_NQR_line_MHz": 19.6}, "Cu3": {"Vzz_1e21_V_per_m2": -3.37, "asymmetry": 0.93, "Vzz_axis": "at 21° to its shortest bond (to S)", "isotope": "63Cu", "quadrupole_coupling_size_MHz": 17.9, "highest_NQR_line_MHz": 10.2}, "Cu4": {"Vzz_1e21_V_per_m2": 6.57, "asymmetry": 0.36, "Vzz_axis": "at 80° to its shortest bond (to S)", "isotope": "63Cu", "quadrupole_coupling_size_MHz": 34.9, "highest_NQR_line_MHz": 17.8}, "Cu5": {"Vzz_1e21_V_per_m2": 4.99, "asymmetry": 0.42, "Vzz_axis": "at 81° to its shortest bond (to S)", "isotope": "63Cu", "quadrupole_coupling_size_MHz": 26.5, "highest_NQR_line_MHz": 13.7}, "Cu6": {"Vzz_1e21_V_per_m2": 4.83, "asymmetry": 0.35, "Vzz_axis": "at 82° to its shortest bond (to S)", "isotope": "63Cu", "quadrupole_coupling_size_MHz": 25.7, "highest_NQR_line_MHz": 13.1}, "Cu7": {"Vzz_1e21_V_per_m2": 7.91, "asymmetry": 0.2, "Vzz_axis": "at 85° to its shortest bond (to S)", "isotope": "63Cu", "quadrupole_coupling_size_MHz": 42.1, "highest_NQR_line_MHz": 21.2}, "S1": {"Vzz_1e21_V_per_m2": -4.87, "asymmetry": 0.41, "isotope": "33S", "quadrupole_coupling_size_MHz": 8.17, "highest_NQR_line_MHz": 4.2}, "S2": {"Vzz_1e21_V_per_m2": -1.86, "asymmetry": 0.64, "isotope": "33S", "quadrupole_coupling_size_MHz": 3.12, "highest_NQR_line_MHz": 1.66}, "S3": {"Vzz_1e21_V_per_m2": 2.06, "asymmetry": 0.25, "isotope": "33S", "quadrupole_coupling_size_MHz": 3.45, "highest_NQR_line_MHz": 1.74}, "S4": {"Vzz_1e21_V_per_m2": -1.35, "asymmetry": 0.98, "isotope": "33S", "quadrupole_coupling_size_MHz": 2.27, "highest_NQR_line_MHz": 1.3}}}, "ground_state": {"method": "r²SCAN", "program": "dft", "energy_above_hull_meV_per_atom": 27, "magnetic_order": "none"}, "notes_on_the_results": {"notes": ["By Löwdin's projections, Cu2's d orbitals hold 9.81 electrons, and dxy + dx²−y² − (dxz + dyz)/2 − dz² is −0.02, with z along the axis of Vzz; Cu4's d orbitals hold 9.79 electrons, and dxy + dx²−y² − (dxz + dyz)/2 − dz² is −0.02, with z along the axis of Vzz; Cu7's d orbitals hold 9.80 electrons, and dxy + dx²−y² − (dxz + dyz)/2 − dz² is −0.01, with z along the axis of Vzz. These counts move charge from anions to cations, so they compare only between sites with like neighbours, and to about 0.03 electron. A positive imbalance makes Vzz more positive, but uneven p orbitals, which aren't counted, often outweigh it.", "Where the asymmetry is near 1, Vzz's sign and axis say little."]}, "run_times": {"this_property": ["r²SCAN single point with electric field gradients (12 atoms, 240 k-points): 44 s on 16 vCPUs (Intel Xeon).", "r²SCAN single point (12 atoms, 240 k-points): 73 s on 16 vCPUs (Intel Xeon).", "Together these used 31 vCPU-minutes."]}}